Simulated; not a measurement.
{"material": "amorphous SiO₂/largely crystalline HfO₂ with an oxide layer of Th, at 10.9×10¹⁴ cations/cm²", "family": "thinner and thicker dipole layers between amorphous silica and largely crystalline hafnia", "design": {"dopant": "Th", "codopant": null, "share": 50, "cations": 12}, "added_cations_1e14_per_cm2": {"Th": 10.88}, "method": "Learned potentials made this structure. NEP89 quenched the two films, and PET-MAD relaxed them, and then, with every mass set to 25 u, melted the middle of the stack at 5000 K, held it at 3200 K for 4.5 ps, cooled it to 1400 K in 9 ps and then to 100 K, and relaxed it. r²SCAN at 500 eV (PAW, Γ point, dipole correction) then relaxed it for up to 12 steps, towards 0.12 eV/Å. Atoms tagged 0 stayed where the potentials put them, and those tagged 2 moved as one body. The undoped stacks' and crystalline oxides' values were calculated beforehand in the DFT code, with the same PAW files. A threshold shift is the vacuum step of a blank, which is the same stack with a layer of HfO₂, less this stack's. The blank's layer has as many cations as this one. What HSE06 adds to the blank is taken from a blank with eight. No cell was tested for whether bonds still join the silica to the hafnia.", "check_against_measurements": "At this dose the method failed its check. With La, Al and Y, mean shifts from the blank were 0.37 V off, where predicting no shift gives 0.29, though the three came out in the measured order. From the stack with no layer, which wasn't the check's zero, they were 0.20 V off. The measured values were interpolated or scaled from other doses, and the other elements and quantities are unchecked at this one. No measured shift was compared for Th.", "limits": "There is no silicon channel, gate metal or fixed charge, and the layer was put at the interface by hand. The potentials have no explicit long-range electrostatics. PET-MAD's energies favour large dipoles more than r²SCAN's do, so it probably exaggerates differences between layers. The slab's free faces can set its gap. The melt's height is fixed by an assumed volume for each oxide, which the added thickness mostly repeats.", "note": "This is one small glass. Its step scatters from glass to glass by 0.6 to 1.2 V, depending on the layer, so only the mean of many is a prediction. A state's shares are as the DFT code divides it among the atoms, and another division would give other shares.", "zero_of_the_shifts": "The blank only adds HfO₂ to HfO₂, which should shift nothing, yet its vacuum step lies 0.41 ± 0.05 V from that of the stack with no layer, for an unknown cause. So the zero of these shifts is unsure by about that much, and those from the blank were mostly more negative than the measured ones.", "threshold_shift_of_all_cells_V": {"mean": -0.515, "standard_error": 0.069, "cells": 127, "mean_from_the_stack_with_no_layer": -0.105}, "r2SCAN": {"vacuum_step_hafnia_less_silica_eV": -1.404, "slab_gap_eV": 4.422, "highest_filled_state_shares": {"Si": 0.01, "O": 0.87, "Hf": 0.0, "Th": 0.12}, "lowest_empty_state_shares": {"Si": 0.0, "O": 0.4, "Hf": 0.59, "Th": 0.0}, "threshold_shift_V": -0.112, "largest_force_left_eV_per_angstrom": 0.075, "dopants": {"Th": {"effective_coordination_number": 5.61, "oxygen_bond_angstrom": 2.339, "share_of_its_oxygens_on_Si": 0.4, "share_of_its_oxygens_on_Hf": 0.35}}, "Si_O_Si_bridges": 40, "oxygens_on_one_Si": 16, "O_O_bonds": 0}, "structure_from_the_learned_potentials": {"cell_angstrom": [10.5, 10.5, 31.0], "elements": "Si Si O O O Si O Si Si O O Si O O Si O O O O O O Si O O Si Si Si Si O O O Si O O O O Si O Si O O O O O Si O O O Si O O Si O Si O O Si O O O Si O Si O O O O O Si O Si O Hf O Hf O O O O O O O O O Hf Hf Hf Hf O O O O O O O Hf Hf Hf O O O O O Hf Hf O O O O Hf O Hf O O O Hf O Hf Hf O Hf O O Hf O O O O Hf Hf Hf O Hf O O O O O Hf O Hf O O O Th O O O O Th Th Th O O O O O O O Th O Th Th O O O Th O Th O Th O O Th O Th O O O O", "tags": "110100111011100001001011010000100110001000000011011111000101111100111011111111111121212121222112112221222221222212122122121212212121112121111222111111111111111111111111111111111111", "positions_angstrom": [[1.222, 1.686, 12.027], [5.708, 7.509, 9.356], [6.332, 1.3, 5.038], [8.82, 3.756, 16.795], [5.314, 8.679, 8.245], [4.929, 1.329, 5.891], [2.294, 0.64, 11.474], [8.491, 4.203, 10.381], [10.07, 8.28, 12.782], [9.841, 3.925, 6.765], [4.754, 4.791, 15.518], [0.306, 6.002, 14.522], [10.043, 4.745, 10.397], [1.359, 10.039, 5.284], [8.41, 9.022, 7.232], [3.289, 8.158, 5.464], [5.456, 6.79, 6.261], [9.094, 8.261, 11.401], [3.045, 9.826, 7.477], [9.927, 9.384, 6.803], [4.45, 6.57, 9.856], [8.284, 3.799, 7.226], [8.395, 2.737, 11.096], [2.659, 8.697, 18.452], [10.483, 0.13, 5.929], [1.794, 3.467, 14.347], [7.74, 1.018, 5.812], [6.879, 6.454, 6.955], [4.402, 2.863, 5.971], [0.426, 1.409, 6.8], [7.935, 0.071, 10.92], [3.821, 6.833, 6.244], [3.861, 0.31, 5.201], [1.399, 3.096, 11.236], [0.464, 2.75, 20.282], [8.003, 7.577, 6.627], [0.567, 2.962, 7.191], [3.082, 6.84, 7.722], [8.584, 1.282, 11.769], [7.867, 2.301, 6.798], [8.279, 9.181, 8.824], [9.19, 0.723, 5.058], [6.716, 6.516, 8.575], [3.444, 5.372, 5.617], [4.472, 10.071, 8.25], [1.948, 3.514, 6.616], [7.764, 5.029, 14.459], [4.2, 0.101, 9.724], [2.856, 9.693, 5.847], [10.118, 6.157, 15.989], [7.838, 1.301, 13.214], [3.368, 5.761, 8.904], [6.608, 8.178, 10.586], [6.1, 8.443, 15.485], [8.104, 3.951, 8.818], [0.556, 2.949, 8.809], [3.469, 4.04, 6.567], [2.011, 3.294, 15.941], [7.447, 10.14, 6.594], [1.786, 6.608, 14.637], [4.627, 4.457, 13.944], [4.861, 0.71, 12.174], [0.927, 4.01, 9.997], [9.87, 6.688, 13.331], [3.98, 4.497, 8.072], [5.157, 0.792, 7.425], [2.061, 5.165, 9.68], [10.205, 1.085, 11.919], [3.767, 10.468, 11.271], [7.414, 4.981, 6.53], [8.031, 9.048, 10.416], [3.706, 8.898, 11.646], [7.523, 6.578, 21.784], [0.713, 7.692, 20.075], [7.537, 1.304, 21.849], [5.852, 3.193, 18.514], [0.706, 10.39, 20.177], [9.301, 7.939, 17.885], [9.253, 0.212, 21.812], [4.0, 10.309, 20.358], [5.806, 5.391, 22.035], [9.296, 2.717, 22.301], [2.296, 9.645, 25.954], [2.097, 5.431, 21.652], [2.294, 2.961, 24.428], [2.446, 3.761, 20.529], [5.793, 8.21, 24.434], [2.307, 9.212, 20.551], [4.044, 6.806, 23.948], [5.84, 2.697, 22.234], [9.295, 9.641, 25.959], [7.544, 9.328, 24.141], [2.293, 1.584, 25.901], [9.304, 7.942, 22.214], [5.771, 8.477, 13.88], [4.046, 0.295, 25.526], [4.566, 7.463, 18.176], [9.196, 3.964, 20.528], [2.294, 6.835, 25.904], [0.544, 9.328, 24.138], [0.547, 6.807, 23.947], [7.21, 0.077, 20.115], [0.544, 4.078, 24.136], [5.794, 2.961, 24.428], [7.545, 0.294, 25.527], [2.292, 4.393, 25.955], [7.543, 6.808, 23.948], [9.219, 9.114, 13.872], [4.043, 1.557, 23.944], [7.545, 5.544, 25.527], [0.547, 1.556, 23.943], [9.294, 2.96, 24.428], [4.128, 5.005, 20.177], [5.796, 4.389, 25.957], [5.76, 7.897, 22.296], [4.044, 5.545, 25.529], [7.546, 1.556, 23.944], [5.746, 9.222, 20.647], [0.545, 5.544, 25.526], [9.295, 6.831, 25.901], [0.508, 1.286, 21.808], [4.045, 4.079, 24.14], [2.318, 7.939, 22.226], [9.294, 8.21, 24.432], [2.267, 2.666, 22.275], [4.048, 9.331, 24.137], [9.294, 1.58, 25.897], [9.921, 4.934, 18.854], [2.296, 8.211, 24.431], [4.014, 1.203, 21.894], [0.545, 0.295, 25.524], [7.366, 7.891, 20.276], [4.073, 6.426, 21.808], [3.476, 10.083, 14.543], [5.794, 9.639, 25.962], [4.202, 7.698, 20.255], [9.295, 4.391, 25.955], [4.041, 2.512, 20.363], [5.849, 3.861, 20.521], [9.44, 5.451, 21.835], [0.502, 6.75, 21.881], [5.796, 1.579, 25.896], [7.545, 4.079, 24.138], [5.792, 6.83, 25.903], [6.559, 1.009, 17.887], [6.72, 9.902, 15.904], [3.044, 4.169, 13.615], [5.045, 5.827, 13.149], [10.0, 1.448, 15.722], [9.199, 9.31, 19.888], [4.07, 4.002, 17.365], [3.229, 8.064, 13.566], [0.39, 4.374, 14.171], [5.791, 0.144, 22.157], [1.123, 8.561, 12.696], [1.546, 0.981, 17.78], [7.491, 5.15, 20.19], [7.639, 5.245, 11.269], [5.893, 6.024, 17.921], [8.096, 5.815, 17.335], [2.24, 0.146, 22.11], [7.208, 6.526, 13.043], [2.96, 10.264, 16.762], [0.964, 8.947, 16.326], [7.291, 7.37, 15.694], [8.814, 0.297, 17.999], [9.366, 9.777, 16.024], [1.462, 2.062, 13.597], [8.599, 2.985, 14.695], [7.671, 2.608, 20.275], [1.019, 7.12, 17.71], [5.558, 9.294, 18.476], [5.484, 3.117, 13.677], [0.325, 2.698, 17.619], [2.127, 3.805, 18.555], [5.568, 0.955, 14.202], [4.639, 8.167, 16.202], [3.072, 6.188, 17.618], [7.055, 1.922, 15.825], [4.553, 1.397, 16.683]]}, "structure_after_r2SCAN": {"cell_angstrom": [10.5, 10.5, 31.0], "elements": "Si Si O O O Si O Si Si O O Si O O Si O O O O O O Si O O Si Si Si Si O O O Si O O O O Si O Si O O O O O Si O O O Si O O Si O Si O O Si O O O Si O Si O O O O O Si O Si O Hf O Hf O O O O O O O O O Hf Hf Hf Hf O O O O O O O Hf Hf Hf O O O O O Hf Hf O O O O Hf O Hf O O O Hf O Hf Hf O Hf O O Hf O O O O Hf Hf Hf O Hf O O O O O Hf O Hf O O O Th O O O O Th Th Th O O O O O O O Th O Th Th O O O Th O Th O Th O O Th O Th O O O O", "tags": "110100111011100001001011010000100110001000000011011111000101111100111011111111111121212121222112112221222221222212122122121212212121112121111222111111111111111111111111111111111111", "positions_angstrom": [[1.151, 1.676, 11.986], [5.693, 7.503, 9.346], [6.332, 1.3, 5.038], [8.555, 3.838, 16.733], [5.314, 8.679, 8.245], [4.929, 1.329, 5.891], [2.142, 0.59, 11.367], [8.462, 4.234, 10.381], [10.028, 8.286, 12.702], [9.841, 3.925, 6.765], [4.613, 4.895, 15.38], [0.2, 6.013, 14.456], [10.017, 4.763, 10.39], [1.359, 10.039, 5.284], [8.41, 9.022, 7.232], [3.289, 8.158, 5.464], [5.456, 6.79, 6.261], [9.057, 8.247, 11.328], [3.045, 9.826, 7.477], [9.927, 9.384, 6.803], [4.445, 6.56, 9.844], [8.284, 3.799, 7.226], [8.343, 2.779, 11.127], [2.44, 8.862, 18.275], [10.483, 0.13, 5.929], [1.7, 3.517, 14.22], [7.74, 1.018, 5.812], [6.879, 6.454, 6.955], [4.402, 2.863, 5.971], [0.426, 1.409, 6.8], [7.882, 0.09, 10.9], [3.821, 6.833, 6.244], [3.861, 0.31, 5.201], [1.348, 3.098, 11.232], [0.213, 2.91, 20.107], [8.003, 7.577, 6.627], [0.567, 2.962, 7.191], [3.082, 6.84, 7.722], [8.507, 1.303, 11.769], [7.867, 2.301, 6.798], [8.279, 9.181, 8.824], [9.19, 0.723, 5.058], [6.716, 6.516, 8.575], [3.444, 5.372, 5.617], [4.472, 10.071, 8.25], [1.948, 3.514, 6.616], [7.591, 5.2, 14.431], [4.153, 0.136, 9.687], [2.856, 9.693, 5.847], [9.996, 6.107, 15.918], [7.722, 1.313, 13.19], [3.355, 5.754, 8.904], [6.572, 8.196, 10.577], [5.984, 8.575, 15.351], [8.104, 3.951, 8.818], [0.556, 2.949, 8.809], [3.469, 4.04, 6.567], [1.906, 3.394, 15.816], [7.447, 10.14, 6.594], [1.66, 6.644, 14.619], [4.515, 4.572, 13.802], [4.68, 0.834, 12.087], [0.898, 4.021, 9.994], [9.776, 6.715, 13.277], [3.98, 4.497, 8.072], [5.157, 0.792, 7.425], [2.043, 5.167, 9.675], [10.122, 1.112, 11.941], [3.652, 10.484, 11.207], [7.414, 4.981, 6.53], [7.993, 9.069, 10.397], [3.667, 8.918, 11.582], [7.284, 6.744, 21.61], [0.479, 7.859, 19.904], [7.29, 1.462, 21.666], [5.621, 3.387, 18.35], [0.456, 10.55, 20.018], [9.127, 8.073, 17.728], [9.006, 0.378, 21.64], [3.763, 10.47, 20.2], [5.568, 5.564, 21.858], [9.045, 2.881, 22.132], [2.047, 9.797, 25.773], [1.837, 5.597, 21.48], [2.045, 3.113, 24.247], [2.185, 3.935, 20.361], [5.544, 8.362, 24.253], [2.066, 9.379, 20.362], [3.795, 6.958, 23.767], [5.586, 2.865, 22.048], [9.047, 9.793, 25.778], [7.295, 9.48, 23.96], [2.045, 1.737, 25.72], [9.063, 8.108, 22.036], [5.721, 8.573, 13.736], [3.797, 0.447, 25.345], [4.366, 7.664, 18.001], [8.953, 4.132, 20.384], [2.046, 6.987, 25.723], [0.296, 9.48, 23.957], [0.298, 6.959, 23.766], [6.981, 0.231, 19.966], [0.295, 4.23, 23.955], [5.545, 3.114, 24.248], [7.296, 0.446, 25.346], [2.043, 4.545, 25.774], [7.294, 6.96, 23.767], [9.171, 9.169, 13.741], [3.794, 1.709, 23.764], [7.296, 5.697, 25.346], [0.298, 1.708, 23.762], [9.046, 3.112, 24.247], [3.875, 5.161, 20.036], [5.547, 4.541, 25.776], [5.519, 8.063, 22.127], [3.795, 5.697, 25.348], [7.297, 1.708, 23.763], [5.505, 9.391, 20.481], [0.296, 5.696, 25.345], [9.046, 6.984, 25.72], [0.265, 1.431, 21.623], [3.796, 4.231, 23.959], [2.073, 8.108, 22.054], [9.046, 8.362, 24.251], [2.017, 2.829, 22.104], [3.799, 9.483, 23.956], [9.046, 1.732, 25.716], [9.678, 5.131, 18.741], [2.047, 8.363, 24.25], [3.763, 1.373, 21.704], [0.296, 0.447, 25.343], [7.134, 8.047, 20.104], [3.826, 6.589, 21.628], [3.362, 10.148, 14.423], [5.545, 9.791, 25.782], [3.975, 7.856, 20.088], [9.046, 4.543, 25.774], [3.767, 2.674, 20.156], [5.608, 4.04, 20.346], [9.2, 5.616, 21.683], [0.263, 6.918, 21.702], [5.547, 1.731, 25.715], [7.296, 4.231, 23.957], [5.543, 6.982, 25.722], [6.339, 1.223, 17.754], [6.56, 10.044, 15.768], [2.934, 4.236, 13.469], [4.894, 5.968, 13.029], [9.813, 1.628, 15.578], [8.958, 9.456, 19.712], [3.814, 4.21, 17.239], [3.166, 8.059, 13.497], [0.281, 4.396, 14.027], [5.542, 0.312, 21.997], [1.081, 8.523, 12.588], [1.394, 1.227, 17.698], [7.259, 5.311, 20.033], [7.596, 5.288, 11.237], [5.669, 6.203, 17.83], [7.861, 5.941, 17.258], [1.998, 0.308, 21.937], [7.106, 6.654, 12.952], [2.684, 10.458, 16.573], [0.744, 9.099, 16.172], [7.19, 7.538, 15.617], [8.602, 0.441, 17.854], [9.143, 9.928, 15.862], [1.473, 2.053, 13.547], [8.36, 3.138, 14.582], [7.434, 2.768, 20.094], [0.833, 7.223, 17.55], [5.339, 9.481, 18.321], [5.43, 3.279, 13.508], [0.087, 2.877, 17.486], [1.819, 4.133, 18.404], [5.374, 1.082, 14.094], [4.511, 8.265, 16.011], [2.908, 6.378, 17.413], [6.847, 2.036, 15.7], [4.345, 1.527, 16.522]]}, "run_times": ["melt and quench of 2 cells with the learned potential PET-MAD, 64 runs (180 atoms): 2,198 to 5,347 s each on 4 vCPUs (AMD EPYC, Intel Xeon).", "r²SCAN relaxation, 127 runs (180 atoms): 214 to 1,680 s each on 16 vCPUs (AMD EPYC, Intel Xeon).", "HSE06 single point, 4 runs (180 atoms): 546 to 1,137 s each on 16 vCPUs (AMD EPYC, Intel Xeon)."]}